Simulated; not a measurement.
{"formula": "C20H8Br2O2", "space_group": "P2_1/c", "property": "spin–orbit splittings at the band edges", "method": {"name": "r²SCAN with spin–orbit coupling", "program": "dft", "known_error": "In our tests on 11 semiconductors with no atom heavier than tellurium, r²SCAN's split-off energies were typically 5% under the measured ones (in Carrier and Wei, arXiv:cond-mat/0403409), while its gaps are usually too narrow, and its spin splittings have had only one test against measurement (Sakano et al., arXiv:1205.3005)."}, "notes": ["The bands, and so the gap, were made self-consistent with spin–orbit coupling, with no atom moved.", "The crystal has an inversion, which with time reversal keeps every level twofold, so no band's spins are split."], "caution": "The crystal's structure or ground state is in some doubt; see the notes after the results.", "values": {"r²SCAN_gap_without_the_coupling_eV": 1.2, "r²SCAN_gap_with_the_coupling_eV": 1.2, "valence_top_at": "Γ", "conduction_bottom_at": "Γ", "valence_spin_splitting_meV": 0, "valence_spin_splitting_coefficient_α_eV_Å": 0, "conduction_spin_splitting_meV": 0, "conduction_spin_splitting_coefficient_α_eV_Å": 0}, "structure": {"cell": {"a": 3.793, "b": 13.48, "c": 13.886, "beta": 96.49}, "sites": [["C", "4e", 0.0537, 0.093, 0.4665], ["C", "4e", 0.0547, 0.7487, 0.4692], ["C", "4e", 0.0877, 0.2016, 0.4479], ["C", "4e", 0.0816, 0.5804, 0.9439], ["C", "4e", 0.0979, 0.6487, 0.4529], ["C", "4e", 0.1371, 0.0143, 0.4088], ["C", "4e", 0.1472, 0.6787, 0.9039], ["C", "4e", 0.2374, 0.6223, 0.3679], ["C", "4e", 0.2777, 0.7068, 0.8188], ["C", "4e", 0.3239, 0.6922, 0.301], ["H", "4e", 0.0281, 0.5939, 0.5045], ["H", "4e", 0.2417, 0.0268, 0.3402], ["H", "4e", 0.3459, 0.6528, 0.7662], ["H", "4e", 0.434, 0.6698, 0.2357], ["O", "4e", 0.2136, 0.2399, 0.3802], ["Br", "4e", 0.3167, 0.0144, 0.8451]], "relaxed_in": "r²SCAN+rVV10", "starting_structure": "a measured one from the Crystallography Open Database"}, "ground_state": {"method": "r²SCAN+rVV10", "program": "dft", "energy_above_hull_meV_per_atom": 255, "magnetic_order": "none"}, "notes_on_the_results": {"notes": ["Without the coupling, neither edge is a threefold level that lies clear of the other bands, so no split-off energy is given.", "The remaining notes are on the crystal's structure and ground state.", "Its volume ends 5% smaller than in the measured structure from which it began. The calculation leaves out thermal and zero-point expansion.", "In our tests on crystals of molecules, so narrow a gap in r²SCAN+rVV10 was typically 25 to 40% narrower than HSE06's, which may itself be too narrow."]}, "run_times": {"this_property": ["r²SCAN single point, 2 runs (64 atoms): 10 s (20 k-points) and 29 s (56 k-points) on 16 vCPUs (Intel Xeon).", "r²SCAN single point with band energies, 2 runs (64 atoms, 20 k-points): 14 s (bands at 14 k-points) and 35 s (bands at 80 k-points) on 16 vCPUs (Intel Xeon).", "r²SCAN+SOC single point with band energies (64 atoms, 20 k-points, with a search for the band edges over many further k-points): 40 s on 16 vCPUs (Intel Xeon).", "Together these used 34 vCPU-minutes."]}}